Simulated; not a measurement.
{"step": "Al(C2H5)2(Cp)* → Al(C2H5)(Cp)* + C2H5*", "abbreviations": {"Cp": "cyclopentadienyl, C5H5"}, "face": "θ-CuAl₂(101)", "about": "Part of a network of reactions for the thermal atomic layer deposition of CuAl2 on itself. The slab was cut from the crystal at rev-vdW-DF2's lattice (a = 6.044, c = 4.870 Å), and is 6.3 Å thick, with its lowest 42% of atoms held and Al and Cu outermost. In rev-vdW-DF2 its surface energy is 20% above that of the lowest face that was tried, (001), at chemical potentials midway between those of the film's equilibria with its two neighbouring solids. In rev-vdW-DF2's tests of this slab with Cl, CO and an adatom, a finer k-mesh than the energies' moved an energy of adsorption by up to 0.03 eV (2.5%), a wider cell (where the site was the same) by 0.01 eV (1.1%), and more held layers by 0.11 eV (10.4%), where the percentages are of those energies' mean size. By rev-vdW-DF2's static energies this ending would take up more Al even at the film's Al-poor limit, so a lone fragment here binds to a face that would probably be partly covered. The film is taken to be this form of the crystal, though it may grow in another, or be amorphous.", "method": "Plane-wave PAW DFT in our DFT code. rev-vdW-DF2 made the structures and vibrations, from starts that learned potentials proposed, and r²SCAN+rVV10, optB88-vdW and RPBE are single points on those structures. optB88-vdW is close kin to rev-vdW-DF2, so their agreement shows little, and RPBE has no dispersion, so it binds large fragments too weakly. A star marks what is adsorbed. Each fragment is alone in its cell on a clean face, where a film that grows is crowded and rough. Energies are electronic, with no zero-point energy unless they say so. The slab is Al64Cu32, with its lowest 40 atoms held, in a cell of 1.88 nm² by 25 Å, with a dipole correction. Its k-mesh is 2×2 shifted for structures and 2×2 shifted for energies, which are extrapolated from a Gaussian smearing of 0.2 eV. Each energy had a search for lower electronic states. rev-vdW-DF2's also tested for a magnet, and the other methods have spin only where it found one. Wavenumbers are with the slab held still, so by the reduced mass the stretch of a bond to one of its atoms is too low, by up to about half where that atom is much the lighter. Reactants and products are each at their lowest found, and apart, from runs that aren't among those timed here. Free molecules and solids were relaxed in rev-vdW-DF2 too, in cells and meshes of their own, and each method has one cutoff for them and the slab. Atoms count as bonded within 1.22 times the sum of their covalent radii plus 0.1 Å, and hollows of different stacking aren't told apart.", "search": "The learned potential PET-MAD began 18 scans and 40 guesses with the bonds half made, and refined the lowest, which it also tried at 24 other places. Another learned potential climbed from 32 copies of the lowest tops. DFT tried 4 of the lowest paths, and a lower one may exist. Moves between sites and conformers are taken to be faster than the step. One calculator jumped between all these structures, which is the likely cause of any warning on its trajectory's energy.", "known_errors": ["Against 15 barriers of small molecules on Ru, Rh, Ir and NiAl, derived from measurements (three are those of functionals that match molecular beams, one of them RPBE), the mean absolute error was 0.41 eV (46% of the mean size) in rev-vdW-DF2, 0.50 (55%) in r²SCAN+rVV10, 0.35 (39%) in optB88-vdW and 0.16 (18%) in RPBE. On average rev-vdW-DF2 put the 7 from the gas 0.56 eV (77%) too low, the 5 splittings on the surface 0.29 eV (31%) too low and the 3 recombinations 0.28 eV (22%) too high. In rev-vdW-DF2, 29 differences between them of over 0.2 eV (0.87 on average) were 58% off, and 86% had the right sign. So rev-vdW-DF2 missed our pass mark (0.2 eV and 25%, with differences under 50% off and 85% right in sign). RPBE met it. Trends between faces are barely tested. No measured case had a halogen, a precursor or a large ligand, or was on Mo or a silicide.", "In all 26 whole reactions that were checked against tabulated enthalpies (of metal halides, carbonyls and RuO₄), all four methods put the way from the gaseous precursor to the film too far uphill, by a mean 1.6 to 1.9 eV a molecule (47% to 57% of the mean size). Their spread doesn't show this error, and how it's shared among the steps is unknown.", "A random 162 steps were searched again on PET-MAD alone, about three times as hard and from another seed. In rev-vdW-DF2 its top was over 0.1 eV lower (about 14% of a typical barrier) in 24, and that much higher in 11. Only 10 of the lower ones were converged saddles that lead to the products, and those were at most 0.5 eV lower.", "As a test of the program alone, VASP made r²SCAN+rVV10 single points on the same structures for 1099 steps of smaller fragments without spin. Its barriers differed from our DFT code's by a mean 0.004 eV (0.6% of their mean size), and by at most 0.03."], "outcome": "The top is a saddle that was converged on DFT's forces, with a negative curvature along its mode. DFT relaxations from its two sides gave the structures before and after it. Those could stop at 0.05 eV/Å, so either may be a shelf and no true minimum.", "top_above_the_reactants_eV": {"r²SCAN+rVV10": 0.39, "optB88-vdW": 0.45, "RPBE": 0.51}, "top_above_the_free_molecule_eV": {"r²SCAN+rVV10": -1.16, "optB88-vdW": -0.99, "RPBE": 0.57, "signs": "differ, but only by RPBE's"}, "reaction_energy_eV": {"rev-vdW-DF2": -0.15, "r²SCAN+rVV10": -0.33, "optB88-vdW": -0.08, "RPBE": -0.22, "range": "0.25 eV, 128% of their mean size (0.25 eV without RPBE)", "signs": "agree"}, "rates": {"about": "By transition-state theory, at kT/h over the highest in free energy of the top and the two sides, with no tunnelling, diffusion or count of equivalent paths. Where two fragments meet, a constant is per site, and is to be multiplied by both coverages. The adsorbate's atoms vibrate harmonically on a rigid slab, with imaginary modes and those under 50 cm⁻¹ raised to that, which understates the entropy of what is loosely bound.", "°C": [200, 300, 400], "forward": {"rev-vdW-DF2_zero_point_change_to_the_top_eV": 0.0, "rev-vdW-DF2_prefactor_over_the_top_at_300_°C_per_s": "4.2e+11", "log10_rate_constant_per_s": {"rev-vdW-DF2": [7.1, 7.9, 8.5], "r²SCAN+rVV10": [7.5, 8.2, 8.7], "optB88-vdW": [6.8, 7.7, 8.3], "RPBE": [6.2, 7.1, 7.8], "range": [1.3, 1.1, 0.9], "range_without_RPBE": [0.7, 0.5, 0.4]}}, "backward": {"rev-vdW-DF2_zero_point_change_to_the_top_eV": -0.01, "rev-vdW-DF2_prefactor_over_the_top_at_300_°C_per_s": "2.7e+11", "log10_rate_constant_per_s": {"rev-vdW-DF2": [5.4, 6.4, 7.2], "r²SCAN+rVV10": [3.8, 5.1, 6.1], "optB88-vdW": [5.8, 6.8, 7.5], "RPBE": [3.7, 5.1, 6.0], "range": [2.1, 1.7, 1.5], "range_without_RPBE": [2.0, 1.7, 1.4]}}, "from_the_gas": {"about": "Of an ideal gas that is trapped at every collision, and then either leaves or takes this step, on 15 sites a nm².", "collisions_per_site_and_s_at_10_Pa": [6600.0, 6000.0, 5500.0], "log10_chance_per_collision": {"rev-vdW-DF2": [0.0, 0.0, -0.1], "r²SCAN+rVV10": [0.0, 0.0, 0.0], "optB88-vdW": [0.0, 0.0, 0.0], "RPBE": [-12.8, -11.6, -10.7], "range": [12.8, 11.6, 10.7], "range_without_RPBE": [0.0, 0.0, 0.1]}}}, "in_rev-vdW-DF2": {"apart": {"Al(C2H5)2(Cp)*": "Al to 1 Al and 1 Cu; C to 1 Al", "Al(C2H5)(Cp)*": "Al to 1 Al and 1 Cu; C to 1 Al", "C2H5*": "C to 1 Al"}, "along_the_path": {"before": {"eV_against_the_top_on_the_structures_mesh": -0.31, "parting_Al1–C9_Å": 2.01, "bonded": "Al to 1 Al and 1 Cu; C to 1 Al"}, "top": {"eV_against_the_top_on_the_structures_mesh": 0.0, "parting_Al1–C9_Å": 2.18, "bonded": "Al to 1 Al and 1 Cu; C to 1 Al (×2)"}, "after": {"eV_against_the_top_on_the_structures_mesh": -0.1, "parting_Al1–C9_Å": 3.29, "bonded": "Al to 2 Al and 1 Cu; C to 1 Al (×2)"}}, "at_the_top": {"bonds_to_the_slab_Å": {"Al1–Cu(s)": [2.43], "Al1–Al(s)": [2.72], "C9–Al(s)": [2.4], "C16–Al(s)": [2.29]}, "own_bonds_Å": {"Al1–C2": 2.0, "C2–C5": 1.53, "Al1–C9": 2.18, "C9–C12": 1.53, "C16–C18": 1.45, "C18–C20": 1.38, "Al1–C22": 2.21, "C20–C22": 1.45, "C16–C24": 1.42, "C22–C24": 1.43}, "bader_charge_e": -0.26, "bader_charges_e": {"Al1": 2.0, "C2": -0.65, "C5": 0.03, "C9": -0.76, "C12": 0.01, "C16": -0.38, "C18": -0.09, "C20": -0.05, "C22": -0.4, "C24": -0.07}, "work_function_eV": {"clean": 4.58, "with_it": 4.11}, "d_band_centre_of_the_bonded_atoms_when_clean_eV": -3.3, "largest_move_of_a_slab_atom_Å": 0.3, "wavenumbers_cm-1": "88i 42 59 65 72 93 98 118 127 146 152 168 177 189 220 236 254 270 328 390 433 543 574 580 594 721 741 765 817 823 858 870 878 899 935 951 974 983 995 997 1038 1050 1102 1132 1170 1184 1212 1231 1336 1344 1355 1357 1374 1382 1394 1428 1439 1439 1449 1452 2860 2864 2904 2907 2911 2938 2956 2968 2972 2975 3045 3051 3109 3137 3142", "structure_Å": "Al1 0.00 0.00 1.91; C2 1.71 0.73 2.65; H3 2.23 1.29 1.85; H4 1.40 1.50 3.38; C5 2.71 -0.22 3.33; H6 3.60 0.32 3.69; H7 2.27 -0.74 4.20; H8 3.07 -1.00 2.63; C9 -1.33 1.59 2.56; H10 -0.99 2.64 2.60; H11 -0.91 1.19 3.51; C12 -2.86 1.49 2.63; H13 -3.23 0.52 2.26; H14 -3.35 2.27 2.03; H15 -3.23 1.61 3.67; C16 -0.45 -3.65 2.21; H17 -0.11 -4.66 2.01; C18 -1.84 -3.27 2.39; H19 -2.70 -3.85 2.06; C20 -1.88 -2.05 3.05; H21 -2.78 -1.50 3.32; C22 -0.52 -1.63 3.31; H23 -0.24 -0.95 4.12; C24 0.35 -2.66 2.84; H25 1.43 -2.69 2.95; Cu(s) -0.72 -0.60 -0.34; Al(s) -1.02 1.85 0.19; Al(s) -0.40 -2.97 0.02"}}, "notes": ["Whatever has over nine atoms other than H is in a wider cell than the rest. Each energy is taken against its own cell's clean slab.", "No barrier was sought between the gas and its adsorbed state."], "run_times": ["a search for a fragment's poses with the learned potential PET-MAD (121 atoms): 2,170 s on 16 vCPUs (Intel Xeon).", "a search for a step's saddles with the learned potential PET-MAD (121 atoms): 2,347 s on 16 vCPUs (AMD EPYC).", "rev-vdW-DF2 search for a saddle and its ends in our DFT code, with the learned potential PET-MAD choosing the steps, 2 runs (121 atoms): 959 to 2,754 s each on 16 vCPUs (AMD EPYC, Intel Xeon).", "rev-vdW-DF2 relaxation of a slab in our DFT code (96 atoms): 142 s on 16 vCPUs (Intel Xeon).", "rev-vdW-DF2 single point on a slab in our DFT code, with a search for lower electronic states, 3 runs (96 to 121 atoms): 40 to 200 s each on 16 vCPUs (AMD EPYC, Intel Xeon).", "r²SCAN+rVV10 single point on a slab in our DFT code, with a search for lower electronic states, 2 runs (96 to 121 atoms): 136 to 329 s each on 16 vCPUs (Intel Xeon).", "optB88-vdW single point on a slab in our DFT code, with a search for lower electronic states, 2 runs (96 to 121 atoms): 31 to 98 s each on 16 vCPUs (AMD EPYC, Intel Xeon).", "RPBE single point on a slab in our DFT code, with a search for lower electronic states, 2 runs (96 to 121 atoms): 27 to 79 s each on 16 vCPUs (AMD EPYC, Intel Xeon).", "searches for saddles and their ends with a learned potential, and not DFT (121 atoms): 36 s on one shared H100.", "rev-vdW-DF2 force constants of an adsorbate by finite differences in our DFT code, 5 runs (121 atoms): 714 to 1,559 s each on 16 vCPUs (AMD EPYC, Intel Xeon)."]}